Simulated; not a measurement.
{"material": "amorphous Ga₀.₈Ta₀.₂O₁.₇ on InAs", "family": "amorphous insulators on silicon, germanium and other cubic channels", "design": {"channel": "InAs", "host": "Ga", "guest": "Ta", "share": 0.2, "nitrogen": 0}, "what": "one cell of amorphous Ga₀.₈Ta₀.₂O₁.₇", "formula": "Ga35Ta9O75", "method": "Quenched from the melt with the learned potential PET-MAD, which also gave the vibrations, and relaxed with its cell in r²SCAN (our DFT code). The gap with vibrations is from one snapshot, so its difference from the gap at rest is noisy. A gap is at Γ. It passes over one filled level for every 20 anions, and up to as many empty ones that are spread over fewer than ten atoms. The optical permittivity is from r²SCAN in VASP.", "check_against_measurements": {"summary": "This method failed its check, against internal photoemission from one group on 12 channels and photoemission from seven groups on silicon. Between channels, a change in the insulator's conduction edge over the channel's valence edge was 0.68 eV off (root mean square), where 0.5 was allowed and predicting no change gives 0.70. A change of insulator was 0.69 eV off for electrons, against 0.64, and 0.87 for holes, against 0.92. Without silica, both were about twice as far off as predicting no change. Against internal photoemission, the conduction edges of insulators other than silica lay 0.5 eV too low on silicon, on average, and 0.5 eV too high on germanium. Barriers for holes were 0.7 eV too high on average, and Al₂O₃'s and HfO₂'s on silicon 0.9 to 2.3 eV too high. Nine of the alloy channels weren't compared, SiGe among them. The channel's gap, which the barrier for electrons subtracts, is unchecked, as are the density, the permittivity and the bonds.", "properties": {}}, "caveats": ["By our own rule, a cell is partly crystallised if its cations' strongest Bragg peak is over half a perfect crystal's. Glassy ones have 0.15 to 0.4 of it, and some lie between.", "The hybrid's gaps of these glasses can miss those of real films by about 2 eV either way. Silica's is 9.9 eV against a measured 8.9 (Afanas'ev and Stesmans, 2000)."], "quench_ps": 15.6, "partly_crystallised": false, "density_g_cm3": 5.498, "optical_permittivity_zz": 3.322, "gap_ev": {"r2scan": 3.573, "hse06": 4.716, "dielectric_dependent_pbe0": 5.976, "dielectric_dependent_pbe0_with_vibrations": 5.611}, "cations": {"Ga": {"anions_around": 4.457, "median_bond_angstrom": 1.89}, "Ta": {"anions_around": 5.556, "median_bond_angstrom": 1.973}}, "largest_force_left_ev_angstrom": 0.027, "structure_from_learned_potential": {"lattice_angstrom": [[11.721, 0.0, 0.0], [0.0, 11.721, 0.0], [0.0, 0.0, 11.721]], "sites_fractional": [["O", 0.7758, 0.2668, 0.2125], ["Ga", 0.9274, 0.4153, 0.9038], ["Ta", 0.8175, 0.4171, 0.1867], ["Ga", 0.9873, 0.1044, 0.2596], ["Ta", 0.2914, 0.8276, 0.8439], ["O", 0.9071, 0.3828, 0.7463], ["O", 0.8919, 0.7348, 0.97], ["O", 0.3879, 0.935, 0.8989], ["O", 0.8114, 0.4426, 0.0025], ["Ga", 0.7916, 0.9602, 0.131], ["O", 0.3563, 0.0535, 0.2738], ["Ga", 0.5955, 0.0453, 0.4629], ["O", 0.6025, 0.0799, 0.8613], ["O", 0.3563, 0.8577, 0.6731], ["Ga", 0.3243, 0.3855, 0.2309], ["Ga", 0.5961, 0.7713, 0.2263], ["O", 0.1867, 0.8084, 0.9828], ["Ga", 0.3204, 0.4058, 0.501], ["O", 0.3734, 0.3096, 0.6124], ["Ga", 0.1166, 0.0058, 0.4419], ["O", 0.0322, 0.2528, 0.321], ["O", 0.9622, 0.8772, 0.1423], ["O", 0.0124, 0.1775, 0.1158], ["O", 0.4877, 0.5113, 0.5021], ["O", 0.7387, 0.8153, 0.1631], ["O", 0.0679, 0.6768, 0.1221], ["Ga", 0.0822, 0.2592, 0.472], ["O", 0.2494, 0.9233, 0.4503], ["Ta", 0.1214, 0.6449, 0.9581], ["O", 0.1526, 0.3927, 0.5132], ["O", 0.488, 0.8863, 0.2286], ["O", 0.3918, 0.7687, 0.4314], ["Ga", 0.3383, 0.1519, 0.3974], ["O", 0.6624, 0.4822, 0.1489], ["O", 0.8355, 0.0403, 0.0043], ["O", 0.039, 0.5942, 0.3646], ["O", 0.9672, 0.0745, 0.4193], ["O", 0.0123, 0.5486, 0.9027], ["Ga", 0.5218, 0.5345, 0.2008], ["Ta", 0.3179, 0.2759, 0.7554], ["O", 0.2032, 0.6757, 0.8149], ["O", 0.8161, 0.2301, 0.919], ["Ta", 0.8843, 0.0694, 0.5624], ["Ga", 0.3499, 0.8909, 0.3197], ["Ga", 0.7412, 0.5777, 0.0372], ["O", 0.7179, 0.8635, 0.802], ["Ga", 0.8878, 0.5713, 0.4285], ["Ga", 0.6836, 0.0013, 0.7426], ["Ta", 0.7328, 0.8099, 0.4858], ["O", 0.4448, 0.4012, 0.1313], ["O", 0.2622, 0.1466, 0.9106], ["O", 0.1776, 0.4406, 0.2337], ["O", 0.1801, 0.0087, 0.0689], ["Ga", 0.1198, 0.558, 0.5023], ["O", 0.5251, 0.6715, 0.1144], ["O", 0.8272, 0.7151, 0.4032], ["Ga", 0.735, 0.1487, 0.3051], ["Ga", 0.1573, 0.0763, 0.817], ["O", 0.2419, 0.2565, 0.1552], ["O", 0.7471, 0.1193, 0.4675], ["O", 0.1681, 0.2132, 0.7211], ["O", 0.7992, 0.6036, 0.7582], ["Ga", 0.8592, 0.5019, 0.6589], ["Ga", 0.2822, 0.7982, 0.5418], ["O", 0.0367, 0.9758, 0.586], ["Ga", 0.4925, 0.3618, 0.9893], ["Ga", 0.4338, 0.0946, 0.8956], ["O", 0.6421, 0.713, 0.5703], ["O", 0.0996, 0.9881, 0.2762], ["O", 0.7625, 0.5063, 0.532], ["O", 0.5814, 0.1211, 0.3167], ["O", 0.6494, 0.0464, 0.1099], ["O", 0.8397, 0.4558, 0.335], ["Ta", 0.8206, 0.7447, 0.8277], ["O", 0.9491, 0.7921, 0.7492], ["Ga", 0.0703, 0.55, 0.2189], ["Ga", 0.0068, 0.2514, 0.7498], ["O", 0.678, 0.6733, 0.9352], ["O", 0.8387, 0.0451, 0.2524], ["O", 0.6432, 0.9036, 0.3956], ["O", 0.6156, 0.2741, 0.0214], ["O", 0.4058, 0.7009, 0.8698], ["Ga", 0.4274, 0.9984, 0.6358], ["O", 0.584, 0.6452, 0.3327], ["Ga", 0.5263, 0.6559, 0.9586], ["Ga", 0.332, 0.5505, 0.8701], ["O", 0.4382, 0.0699, 0.4935], ["Ga", 0.0657, 0.8455, 0.667], ["O", 0.0043, 0.0986, 0.829], ["Ga", 0.0913, 0.3079, 0.1824], ["O", 0.976, 0.2133, 0.5919], ["O", 0.03, 0.298, 0.9093], ["O", 0.4306, 0.1044, 0.0597], ["O", 0.5867, 0.9839, 0.6201], ["Ga", 0.9524, 0.1591, 0.9694], ["O", 0.9739, 0.5571, 0.5658], ["O", 0.2781, 0.5632, 0.4962], ["Ga", 0.5055, 0.0444, 0.1916], ["O", 0.8008, 0.0929, 0.6985], ["O", 0.2836, 0.4266, 0.7919], ["O", 0.1941, 0.1456, 0.4643], ["O", 0.4371, 0.2682, 0.8752], ["Ta", 0.1299, 0.8819, 0.1442], ["O", 0.4814, 0.5054, 0.9209], ["O", 0.3867, 0.5342, 0.2805], ["Ga", 0.6268, 0.5716, 0.4993], ["O", 0.1686, 0.9227, 0.7759], ["O", 0.387, 0.1068, 0.7383], ["Ga", 0.2749, 0.1311, 0.0736], ["O", 0.2436, 0.8154, 0.2297], ["O", 0.1443, 0.7387, 0.5807], ["O", 0.838, 0.6032, 0.1627], ["Ga", 0.8909, 0.7415, 0.1288], ["O", 0.9823, 0.426, 0.1499], ["Ta", 0.6952, 0.1471, 0.9792], ["Ga", 0.4113, 0.6158, 0.4097], ["O", 0.3517, 0.3103, 0.3731], ["O", 0.823, 0.9108, 0.5668], ["O", 0.2388, 0.5519, 0.0018]]}, "structure_after_r2scan": {"lattice_angstrom": [[11.859, -0.274, 0.066], [-0.274, 11.433, -0.055], [0.066, -0.055, 11.744]], "sites_fractional": [["O", 0.7749, 0.281, 0.2221], ["Ga", 0.9321, 0.4071, 0.9069], ["Ta", 0.8186, 0.4357, 0.1986], ["Ga", 0.9895, 0.0976, 0.2623], ["Ta", 0.2958, 0.8231, 0.8339], ["O", 0.9253, 0.3792, 0.7482], ["O", 0.8648, 0.7225, 0.9771], ["O", 0.3928, 0.9349, 0.8932], ["O", 0.8272, 0.4447, 0.0147], ["Ga", 0.7731, 0.9818, 0.1283], ["O", 0.3546, 0.0636, 0.2768], ["Ga", 0.5922, 0.045, 0.4619], ["O", 0.6037, 0.0807, 0.8537], ["O", 0.3505, 0.8418, 0.6657], ["Ga", 0.3261, 0.3883, 0.2335], ["Ga", 0.5859, 0.7898, 0.2176], ["O", 0.1903, 0.8079, 0.9733], ["Ga", 0.3233, 0.4267, 0.5031], ["O", 0.3685, 0.3132, 0.6039], ["Ga", 0.1136, 0.993, 0.4432], ["O", 0.0378, 0.25, 0.3297], ["O", 0.9693, 0.8849, 0.1334], ["O", 0.0099, 0.1798, 0.1214], ["O", 0.4796, 0.5176, 0.5099], ["O", 0.7291, 0.8296, 0.155], ["O", 0.0833, 0.6837, 0.1215], ["Ga", 0.0868, 0.2563, 0.48], ["O", 0.2385, 0.9028, 0.4511], ["Ta", 0.1309, 0.639, 0.9629], ["O", 0.1552, 0.4009, 0.5187], ["O", 0.4811, 0.9004, 0.2196], ["O", 0.4011, 0.7787, 0.4277], ["Ga", 0.3365, 0.1585, 0.4052], ["O", 0.6687, 0.4951, 0.146], ["O", 0.8281, 0.0452, 0.998], ["O", 0.055, 0.6114, 0.3694], ["O", 0.966, 0.0575, 0.4176], ["O", 0.0104, 0.5532, 0.9076], ["Ga", 0.5241, 0.5292, 0.1794], ["Ta", 0.3185, 0.2691, 0.7469], ["O", 0.2133, 0.6626, 0.8145], ["O", 0.826, 0.239, 0.9157], ["Ta", 0.8782, 0.053, 0.5581], ["Ga", 0.3473, 0.8969, 0.3218], ["Ga", 0.7606, 0.5843, 0.0283], ["O", 0.7075, 0.8517, 0.7946], ["Ga", 0.9044, 0.5949, 0.4134], ["Ga", 0.6777, 0.9923, 0.7356], ["Ta", 0.7143, 0.7888, 0.4604], ["O", 0.4444, 0.3924, 0.1272], ["O", 0.2649, 0.1485, 0.9072], ["O", 0.1867, 0.4513, 0.2392], ["O", 0.1801, 0.0113, 0.0637], ["Ga", 0.1152, 0.5638, 0.5159], ["O", 0.5234, 0.6771, 0.1107], ["O", 0.8394, 0.7326, 0.3858], ["Ga", 0.7383, 0.1591, 0.3147], ["Ga", 0.1549, 0.0701, 0.8229], ["O", 0.2379, 0.2616, 0.157], ["O", 0.749, 0.1195, 0.4704], ["O", 0.1679, 0.2035, 0.719], ["O", 0.806, 0.5994, 0.7466], ["Ga", 0.8526, 0.4776, 0.6568], ["Ga", 0.2777, 0.7661, 0.5322], ["O", 0.0265, 0.96, 0.583], ["Ga", 0.4902, 0.357, 0.9816], ["Ga", 0.4341, 0.0964, 0.889], ["O", 0.6549, 0.6812, 0.5667], ["O", 0.1037, 0.9851, 0.2755], ["O", 0.7195, 0.4233, 0.5947], ["O", 0.5844, 0.1298, 0.3191], ["O", 0.6422, 0.0662, 0.1037], ["O", 0.8182, 0.4761, 0.3526], ["Ta", 0.813, 0.7399, 0.8243], ["O", 0.9482, 0.8006, 0.7663], ["Ga", 0.0861, 0.5629, 0.2247], ["Ga", 0.011, 0.2419, 0.7503], ["O", 0.6741, 0.6515, 0.922], ["O", 0.8342, 0.0542, 0.2509], ["O", 0.6371, 0.908, 0.3907], ["O", 0.6227, 0.2895, 0.0036], ["O", 0.4107, 0.7028, 0.8685], ["Ga", 0.4201, 0.9894, 0.628], ["O", 0.601, 0.6875, 0.339], ["Ga", 0.5277, 0.6581, 0.9547], ["Ga", 0.3314, 0.5478, 0.8702], ["O", 0.4343, 0.0665, 0.4895], ["Ga", 0.0635, 0.8394, 0.6723], ["O", 0.0043, 0.0896, 0.8346], ["Ga", 0.091, 0.313, 0.192], ["O", 0.978, 0.2039, 0.5924], ["O", 0.039, 0.2962, 0.9126], ["O", 0.4294, 0.1189, 0.0568], ["O", 0.5775, 0.9814, 0.6175], ["Ga", 0.9552, 0.1584, 0.9732], ["O", 0.9546, 0.5468, 0.5537], ["O", 0.2759, 0.5882, 0.5027], ["Ga", 0.5001, 0.0627, 0.1915], ["O", 0.8047, 0.08, 0.6994], ["O", 0.2854, 0.4195, 0.7908], ["O", 0.1929, 0.1394, 0.4694], ["O", 0.4438, 0.266, 0.861], ["Ta", 0.1339, 0.8796, 0.1423], ["O", 0.4746, 0.5041, 0.923], ["O", 0.4125, 0.5362, 0.2865], ["Ga", 0.6196, 0.5242, 0.565], ["O", 0.1731, 0.9187, 0.7709], ["O", 0.3837, 0.1013, 0.7304], ["Ga", 0.275, 0.1394, 0.0697], ["O", 0.2482, 0.818, 0.2245], ["O", 0.1319, 0.724, 0.5893], ["O", 0.8473, 0.6153, 0.1713], ["Ga", 0.8738, 0.7627, 0.1335], ["O", 0.9845, 0.4356, 0.1762], ["Ta", 0.6961, 0.1576, 0.9674], ["Ga", 0.4574, 0.6351, 0.4028], ["O", 0.3475, 0.3199, 0.3769], ["O", 0.7992, 0.8982, 0.5516], ["O", 0.2406, 0.541, 0.0043]]}, "run_times": ["r²SCAN and HSE06 on the channel's crystal in our DFT code (8 atoms): 52 s on 16 vCPUs (AMD EPYC).", "melt, quench and vibrations of the glass with PET-MAD, 6 runs (119 atoms): 1,304 to 4,100 s each on 4 vCPUs (AMD EPYC, Intel Xeon).", "r²SCAN relaxation of the glass in our DFT code, 6 runs (119 atoms): 457 to 924 s each on 16 vCPUs (AMD EPYC, Intel Xeon).", "levels of the glass in our DFT code, once with HSE06 and twice with dielectric-dependent PBE0, 6 runs (119 atoms): 410 to 1,255 s each on 16 vCPUs (AMD EPYC, Intel Xeon).", "melt and quench of the insulator on the channel with PET-MAD, 10 runs (273 atoms): 651 to 1,798 s each on 16 vCPUs (AMD EPYC, Intel Xeon).", "r²SCAN relaxation of the stack in our DFT code, 10 runs (273 atoms): 315 to 764 s each on 16 vCPUs (AMD EPYC, Intel Xeon)."]}